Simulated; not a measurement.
{"formula": "CoPtSe4", "space_group": "C2/m", "property": "optical response and colour of a metal", "method": {"name": "r²SCAN+rVV10", "program": "dft", "known_error": "In our tests on 21 metals, its reflectance near 633 nm missed the measured one by 4 percentage points in the median, but by 19 to 28 in copper, TiN and AuAl₂, and in an earlier test by 38 in VN."}, "notes": ["The spectrum is that of independent particles, without local fields or spin–orbit coupling. The free electrons' damping isn't calculated, but taken as 0.1 eV. The transitions between bands are smeared by 0.1 eV, and their lifetimes, which would smooth peaks and dips, are left out.", "A reflectance is a flat surface's at normal incidence, and the colour is that of its mirror reflection in daylight. They and ε are means over polarisations. The film is free-standing and has that mean ε, and the sunlight is AM1.5G. The sphere is far smaller than the wavelength, and a value for a range is a mean over photon energy. The dip is the lowest clear local minimum from 390 to 750 nm, and its place is only rough.", "Local fields would change ε most for light polarised perpendicular to its layers.", "The lowest plasmon is taken as the first energy at which ε₁ rises through zero with an ε₂ under 2, or under 5 if that zero is sharp. The strongest peak of energy loss can lie far higher. Over 8 eV ε₁ often grazes zero, so the plasmon can be many eV wide, and another zero could have counted. Its energy hasn't been tested against measurement."], "structure": {"cell": {"a": 11.855, "b": 3.623, "c": 6.297, "beta": 121.98}, "sites": [["Co", "2a", 0, 0, 0], ["Pt", "2d", 0, 0.5, 0.5], ["Se", "4i", 0.1257, 0, 0.4428], ["Se", "4i", 0.3777, 0, 0.0315]], "relaxed_in": "r²SCAN+rVV10", "starting_structure": "a calculated one from the Alexandria database"}, "values": {"unscreened_plasma_energy_of_free_electrons_eV": 3.56, "least_unscreened_plasma_energy_over_polarisations_eV": 2.7, "polarisation_of_plasmon_and_onset": "in the direction in which the crystal conducts best", "lowest_plasmon_eV": 21.59, "interband_onset_eV": null, "reflectance_percent": {"450 nm": 54, "550 nm": 50, "633 nm": 46, "650 nm": 46}, "permittivity_at_633_nm": {"ε1": 6.8, "ε2": 18}, "dip_in_reflectance": {"wavelength_nm": 650, "reflectance_percent": 46}, "interband_ε2": {"0.5 eV": 15, "0.75 eV": 23, "1 eV": 22, "1.25 eV": 22, "1.5 eV": 21, "2 eV": 18, "3 eV": 13, "5 eV": 5.5}, "colour_CIELAB": {"L*": 76, "a*": -2, "b*": -3, "C*": 4}, "sunlight_absorbed_by_an_opaque_piece_percent": 48, "daylight_through_a_10_nm_film_percent": 22, "width_of_hyperbolic_range_eV": 0.0, "absorption_of_a_small_sphere_in_water_um2_per_um3": {"400 to 700 nm": 14, "700 to 1350 nm": 5.5}, "mean_interband_ε2_from_800_to_2500_nm": 21}, "ground_state": {"method": "r²SCAN+rVV10", "program": "dft", "energy_above_hull_meV_per_atom": 27, "magnetic_order": "none"}, "notes_on_the_results": {"notes": ["The free electrons' plasma energy is 3.56 eV (4.1 along b, 3.7 at 7° from c and 2.7 nearly perpendicular to the bc plane). The plasmon is given for light polarised in the direction in which the crystal conducts best. That polarisation's ε₁ first rises through zero at 0.88 eV, but with an ε₂ of 26 that is too damped to count as a plasmon. The lowest zero that is sharp, or has little loss, is the plasmon at 21.59 eV.", "Up to 8 eV, the mean ε₂ of the transitions between bands has local peaks of 25 at 1.1 eV and 21 at 2.4 eV. For light polarised in the direction in which the crystal conducts best, the ε₂ of the transitions between bands is already over 1 at 0.3 eV, the lowest energy that is looked at, so no onset is given. A clear window, in which it stays under 1 just above the plasmon, is looked for only where the plasmon lies under 5 eV.", "At 633 nm, by axis, ε is 5.4 + 17i at 5° from a, 7.3 + 21i along b and 7.8 + 16i nearly perpendicular to the ab plane. Depending on the polarisation, the reflectance runs from 38 to 51%, a contrast of 13 points.", "The absorption of a small sphere of it in water has no strong, clear peak between 0.5 and 5 eV, but rises to 77 μm² per μm³ by 5 eV. The sphere's plasmon needs ε₁ near −3.5 and a small ε₂.", "From 2.45 eV to 4.88 eV, ε₁ is negative for one polarisation and positive for another, and that is the widest of several such stretches. But to count as hyperbolic it has to be larger in size than ε₂ in both, and no such range is 0.05 eV wide. Within that stretch it comes nearest at 2.64 eV, where ε is −4.2 + 20i along b and 3.2 + 16i at 50° from a."]}, "run_times": {"this_property": ["r²SCAN+rVV10 single point with independent-particle optics (6 atoms, 540 k-points, 270-point k-mesh for the optics, 94 bands, k·p interpolation between the k-points): 97 s on 4 vCPUs (AMD EPYC)."]}}